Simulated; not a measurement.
{"formula": "ScMg2Rh5P2", "space_group": "P4/mbm", "property": "electric field gradients and quadrupole couplings", "method": {"name": "r²SCAN", "program": "dft", "known_error": "In our tests on 74 crystals, 83 quadrupole couplings of various elements lay typically 10% from the measured ones, and within 25% four times in five, though small ones can be far off."}, "caution": "Some of these results are doubtful; see the notes after them.", "values": {"sites": null}, "structure": {"cell": {"a": 9.48, "c": 3.357}, "sites": [["Sc", "2a", 0, 0, 0], ["Mg", "4g", 0.1732, 0.6732, 0], ["Rh", "2c", 0, 0.5, 0.5], ["Rh", "8j", 0.0727, 0.2168, 0.5], ["P", "4g", 0.3733, 0.8733, 0]], "relaxed_in": "r²SCAN", "starting_structure": "a calculated one from the Alexandria database"}, "ground_state": {"method": "r²SCAN", "program": "dft", "energy_above_hull_meV_per_atom": 93, "magnetic_order": "none"}, "notes_on_the_results": {"notes": ["The gradients are for atoms at rest. Vzz is the tensor's principal value of largest size, in 10²¹ V/m², and η its asymmetry. C_Q is the size of eQVzz/h, for ⁴⁵Sc, which has spin 7/2 and Q = −220 mb (Stone, IAEA, INDC(NDS)-0833, 2021). A site's number counts its element's sites in the structure's order. None is given as a value, since a gradient at Sc didn't settle.", "The gradient at Sc didn't settle, since its Vzz of about −0.15 changes by 0.06 on a coarser mesh of k-points.", "Vzz at other sites: Mg −0.42, Rh1 +5.10, Rh2 +5.79 (with η = 0.99, so of unsure sign), P −2.73.", "At another element's site that isn't called unsure, a coarser mesh of k-points may change the gradient by up to a quarter, or by 0.04 × 10²¹ V/m² where it is small."]}, "run_times": {"this_property": ["r²SCAN single point with electric field gradients, 2 runs (20 atoms): 20 s (600 k-points) and 27 s (288 k-points) on 16 vCPUs (Intel Xeon)."]}}